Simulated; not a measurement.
{"formula": "Pr2(HPO3)3·H2O", "space_group": "P2_1/c", "property": "point defect", "of": {"defect": "Ca on Pr's site", "site": ["Pr", "4e", 0.0903, 0.2129, 0.4619]}, "method": {"name": "DD-RSH-CAM supercell at one k-point, with the atoms held where r²SCAN left them after a search in PBEsol, and corrected for its size", "program": "VASP 6.6.1, with our DFT code for the band gap and the permittivities, and pydefect 0.10.1 for the correction", "known_error": "Four deep acceptors' levels were 0.4 to 1.2 eV deeper than measured."}, "notes": ["Charges from +1 to −1 were calculated, in a supercell of 160 atoms whose images lie 12.6 Å apart. There, at one mean-value k-point, away from Γ, VASP relaxed nine defect structures with PBEsol, and then, with r²SCAN, the best at each charge that the defect held. A relaxation stops, often at its first step in the second functional, once it is predicted to gain under 4 meV more in the first or 8 meV in the second, and that gain is counted. One that runs out of steps may have up to 50 meV left. The size correction (after Kumagai and Oba) uses a static permittivity of 6.5 to 7.5 by axis. Of two sites it is on the one that is lowest at a charge of −1, by 0.17 eV in PBEsol. Its other charges were started only there, and on another site its levels may differ.", "This Ca has no valence electron left to give once the defect's charge is −1, so at +1 the further holes are on the host's atoms, some of which may have formed a new bond. Only the nearest neighbours are listed, so longer bonds may be left out.", "The remaining notes are on the crystal's structure and ground state.", "Pr is calculated as trivalent, with its 4f electrons held in the core, so their moment and levels are left out. Its PAW file is pslibrary's, regenerated with an added f projector that was set by agreement with VASP.", "The gap in r²SCAN is usually too narrow, but the 4f levels that are left out, above all Pr's and Tb's, can really lie inside a wide gap, and make the real one narrower still."], "caution": "Some of these results are doubtful; see the notes after them.", "structure": {"cell": {"a": 9.634, "b": 8.048, "c": 13.611, "beta": 113.51}, "sites": [["Pr", "4e", 0.0903, 0.2129, 0.4619], ["Pr", "4e", 0.317, 0.0791, 0.2676], ["H", "4e", 0.1439, 0.7453, 0.3339], ["H", "4e", 0.2784, 0.0713, 0.8298], ["H", "4e", 0.3053, 0.7294, 0.5213], ["H", "4e", 0.3603, 0.0307, 0.7515], ["H", "4e", 0.5026, 0.6077, 0.4794], ["P", "4e", 0.0446, 0.6159, 0.3289], ["P", "4e", 0.2678, 0.6953, 0.1001], ["P", "4e", 0.4447, 0.2489, 0.0542], ["O", "4e", 0.0571, 0.1682, 0.1142], ["O", "4e", 0.0609, 0.0885, 0.2895], ["O", "4e", 0.1398, 0.0362, 0.8797], ["O", "4e", 0.1444, 0.5641, 0.0446], ["O", "4e", 0.1924, 0.6718, 0.6435], ["O", "4e", 0.3362, 0.1894, 0.1052], ["O", "4e", 0.3447, 0.1165, 0.7973], ["O", "4e", 0.3431, 0.1557, 0.4529], ["O", "4e", 0.4115, 0.6185, 0.181], ["O", "4e", 0.4179, 0.6597, 0.8707]], "relaxed_in": "r²SCAN", "starting_structure": "a measured one from the Crystallography Open Database"}, "values": {"host_band_gap_eV": 9.81, "stable_charges": [1, 0, -1], "further_charges_may_be_stable": true, "transition_levels": [{"charges": "+1/0", "above_valence_band_eV": 0.84, "below_conduction_band_eV": 8.97}, {"charges": "0/-1", "above_valence_band_eV": 2.36, "below_conduction_band_eV": 7.45}]}, "ground_state": {"method": "r²SCAN", "program": "our DFT code", "energy_above_hull_meV_per_atom": 29, "magnetic_order_without_4f_moments": "none"}, "notes_on_the_results": {"notes": ["VASP then ran DD-RSH-CAM on four of the defect's structures and on the perfect cell, with the atoms held. Those are the states that were stable in r²SCAN or might become so, and the hybrid hasn't tested any other charge. The valence-band top is the perfect cell's highest level, moved by r²SCAN's step from its k-point to the true top, and the gap of 9.8 eV is DD-RSH-CAM's by our DFT code. The 4f electrons of Pr are held in the core, so any band edge, level or trapping that they would bring is left out. DD-RSH-CAM's share of exact exchange falls from 100% at short range to 35% at long range, which is the inverse of the crystal's electronic permittivity, and is half way between at 0.4 Å.", "As the Fermi level rises through the gap, the defect's charge goes from +1 to 0, then −1. (+1/0) lies 0.84 eV above the valence-band top and 8.97 eV below the conduction-band bottom. (0/−1) lies 2.36 eV above the valence-band top and 7.45 eV below the conduction-band bottom.", "Counting from the valence-band top, the study from r²SCAN's energies, in HSE06's gap of 7.4 eV, has (0/−1) at 1.77 eV. That puts (0/−1) 5.66 eV below HSE06's conduction-band bottom. That study's energy at a charge of 0 isn't plain r²SCAN's, whose self-interaction tends to spread a carrier. The trapped hole's energy is taken from its orbital, as calculated in the same structure without that carrier.", "At a charge of −1, it has 7 O at 2.40 to 2.53 Å, where Pr had 8 O at 2.42 to 2.69 Å. At a charge of 0, with one unpaired electron and 89% of the atoms' spin on two O, it has 8 O at 2.35 to 2.84 Å, where Pr had 8 O at 2.42 to 2.69 Å. At a charge of +1, it has 7 O at 2.26 to 2.54 Å, where Pr had 8 O at 2.42 to 2.69 Å, and lies 0.6 Å off the site, and one H atom has moved 1.1 Å towards the defect's site.", "At a charge of +1, DD-RSH-CAM leaves a force of 2.4 eV/Å, net of any in the perfect cell, on an atom, so that state might gain up to some tenths of an eV by relaxing. With self-interaction taken out, the study in r²SCAN traps a hole 1.77 eV from the valence-band top, at a charge of 0. Methods can differ by half an eV or more on such a carrier, even on one structure.", "No starting structure put a second hole into the first one's distortion, so a state with two may lie lower than any here, which would deepen its level or add one.", "In the study in r²SCAN, the last hole at a charge of +1 is bound hardly more deeply, if at all, than one that traps itself in the perfect crystal, which gains 0.99 eV with its self-interaction avoided. So it may belong or pass to the host, and that charge may not be stable. In our tests on nine oxides of Zn, Cd or main-group metals, DD-RSH-CAM's gap was always wider than the measured one, by 0.7 eV on average. So this gap may be too wide, and levels may lie nearer one edge or both than is given."]}, "run_times": {"this_property": ["Our DFT code, r²SCAN DFPT permittivity and Born charges with their ground state (80 atoms, 12 k-points): 6.5 min on 16 vCPUs (AMD EPYC).", "Our DFT code, RPA@r²SCAN dielectric matrix at one q-point with its ground state (80 atoms, 1 k-point, 4,036 empty bands, 100 eV screening cutoff): 3.4 min on 16 vCPUs (AMD EPYC).", "Our DFT code, DD-RSH-CAM single point (80 atoms, 9 k-points): 3.8 min on 32 vCPUs (Intel Xeon).", "Our DFT code, DD-RSH-CAM's screened stand-in single point with band energies (80 atoms, 9 k-points, bands at 2 k-points): 3.7 min on 32 vCPUs (AMD EPYC).", "Our DFT code, r²SCAN single point (80 atoms, 12 k-points): 16 s on 16 vCPUs (Intel Xeon).", "Our DFT code, HSE06 single point with band energies (80 atoms, 9 k-points, bands at 2 k-points): 4.7 min on 32 vCPUs (Intel Xeon).", "Our DFT code, r²SCAN single point with band energies (80 atoms, 24 k-points, bands at 4 k-points): 43 s on 16 vCPUs (Intel Xeon).", "Our DFT code, r²SCAN DFPT Γ-point phonons, permittivity and Born charges with their ground state (80 atoms, 12 k-points): 75 min on 16 vCPUs (AMD EPYC).", "pydefect, finite-size charge corrections, 17 runs: 2 to 4 s each on 4 vCPUs (AMD EPYC), summing to 46 s.", "Its runs, timed or not, include those on the perfect crystal, and the semilocal search for the defect's structures."]}}